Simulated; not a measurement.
{"formula": "KTlSnTe2", "space_group": "C2/m", "property": "relaxed structure and formation energy", "method": {"name": "r²SCAN+rVV10", "program": "our DFT code"}, "notes": ["DFT took every step of the relaxation. No distortion of lower symmetry was looked for, except any that an order of spins or orbitals brings, so the crystal may be unstable against one.", "The values with spin–orbit coupling rest on a further run, with no atom moved. All the others leave it out. In our tests on six compounds, our DFT code and VASP differed by 0.01 eV per atom on average in the coupling's effect on the formation energy.", "The hull is built from a list of measured and predicted phases of these elements, in the same method. Most of those were relaxed by a learned potential and then loosely by DFT, which in a few left the potential's cell as it was.", "Without spin–orbit coupling, which lowers free atoms of Tl, Pb, Bi and Po, the cohesive energy is too high.", "A label such as Te1 counts that element's sites, in the structure's order.", "The formation energy is relative to bcc K, hcp Tl, grey Sn and trigonal Te.", "Our list of phases has no other structure of this formula, so none was compared."], "caution": "Some of these results are doubtful; see the notes after them.", "structure": {"cell": {"a": 16.708, "b": 5.36, "c": 9.326, "beta": 116.15}, "sites": [["K", "4i", 0.1173, 0, 0.2998], ["Tl", "4i", 0.2622, 0, 0.8009], ["Sn", "4i", 0.4482, 0, 0.2494], ["Te", "4i", 0.1205, 0, 0.928], ["Te", "4i", 0.3545, 0, 0.442]], "relaxed_in": "r²SCAN+rVV10", "before_relaxation": {"source": "a calculated one from the Alexandria database", "space_group": "C2/m", "cell": {"a": 17.638, "b": 5.522, "c": 9.572, "beta": 119.95}, "sites": [["K", "4i", 0.1197, 0, 0.2939], ["Tl", "4i", 0.2542, 0, 0.8036], ["Sn", "4i", 0.4428, 0, 0.2588], ["Te", "4i", 0.1169, 0, 0.9212], ["Te", "4i", 0.3581, 0, 0.4565]]}}, "values": {"formation_energy_eV_per_atom": -0.53, "energy_above_hull_meV_per_atom": 92, "cohesive_energy_eV_per_atom": 2.88, "band_gap_eV": 0.41, "gap_is_direct": false, "least_direct_gap_eV": 0.92, "density_g_per_cm3": 5.47, "volume_Å3_per_atom": 37.49, "magnetic_order": "none", "formation_energy_with_spin_orbit_eV_per_atom": -0.506, "band_gap_with_spin_orbit_eV": 0.35, "least_direct_gap_with_spin_orbit_eV": 0.88, "dimensions_of_bonding": 3, "is_polar": false, "nearest_neighbours_Å": {"Sn–Te": 2.86, "Tl–Te": 3.08, "K–Te": 3.49}, "neighbours": {"K": "5 Te (3 at 3.49, 1 at 3.58 and 1 at 3.59 Å) and 2 Tl at 3.71 Å [distorted KTe₅ trigonal bipyramid]", "Tl": "5 Te (1 at 3.08, 2 at 3.50 and 2 at 3.61 Å) and 2 K at 3.71 Å [1 more Te at 4.26 Å]", "Sn": "4 Te (1 at 2.86, 2 at 3.09 and 1 at 3.28 Å) [SnTe₄, with angles of 94, 99, 117 and 120°]", "Te1": "3 Tl (1 at 3.08 and 2 at 3.61 Å), 2 Sn at 3.09 Å and 2 K at 3.49 and 3.59 Å", "Te2": "2 Sn at 2.86 and 3.28 Å, 3 K (2 at 3.49 and 1 at 3.58 Å) and 2 Tl at 3.50 Å"}, "shortest_distances_of_other_pairs_Å": {"K–Sn": 3.77, "Tl–Sn": 3.96}, "lowest_mixture_of_other_formulas": [{"formula": "K3SnTe3", "space_group": "P2_1/c", "share_of_atoms": 0.467, "formation_energy_eV_per_atom": -0.986, "structure_is_from": "the Materials Project"}, {"formula": "Tl4SnTe3", "space_group": "I4/mcm", "share_of_atoms": 0.4, "formation_energy_eV_per_atom": -0.332, "structure_is_from": "the Materials Project"}, {"formula": "SnTe", "space_group": "Fm-3m", "share_of_atoms": 0.1, "formation_energy_eV_per_atom": -0.283, "structure_is_from": "the Materials Project"}, {"formula": "Sn", "share_of_atoms": 0.033}], "energy_above_that_mixture_meV_per_atom": 92}, "notes_on_the_results": {"notes": ["With a gap as narrow as this crystal's, r²SCAN+rVV10 can put the wrong valley lowest, as it does in Ge.", "Through its 5 Te, Tl shares edges with 4 Tl and 3 Sn, and corners with 4 Sn. Through its 4 Te, Sn shares edges with 3 Tl and 1 Sn, and corners with 4 Tl and 2 Sn (Sn–Te–Sn 120°). That count leaves out K.", "No moments survive from a start with parallel spins.", "The band gap is indirect, from a point near k = (0.02, 0.4, 0.36) to a point near k = (0.32, 0, −0.15). The least direct gap lies at Γ. Here k is in the reciprocal axes of the conventional cell.", "In r²SCAN+rVV10, a gap as narrow as this crystal's is often half the real one, or less."], "on_the_method": {"known_error": "On compounds with a large volume per atom in our tests, it missed measured formation enthalpies by 0.06 eV per atom and volumes by 1.7% on average. Its competing phases and elements may have used any of our builds. Put on one zero, their energies agreed within 0.13 meV per atom in nine of ten, but about one magnetic run in fifty ended in another state."}}, "run_times": {"relaxation_and_ground_state": ["The learned potential PET-MAD, first guess at the structure, which DFT may not use (10 atoms): 14 s on 4 vCPUs (AMD EPYC).", "Our DFT code, r²SCAN+rVV10 single point, 3 runs (10 atoms): from 12 s (36 k-points) to 16 s (24 k-points, spin-polarised) on 4 vCPUs (Intel Xeon), summing to 44 s.", "Our DFT code, r²SCAN+rVV10 relaxation, 6 runs (10 atoms): from 6 s (24 k-points, 2 steps) to 21 s (50 k-points, 11 steps) on 16 vCPUs (Intel Xeon), summing to 88 s.", "Our DFT code, r²SCAN+rVV10 single point with band energies, 2 runs (10 atoms, 60 k-points): 13 s (bands at 46 k-points) and 15 s (bands at 117 k-points) on 16 vCPUs (Intel Xeon).", "Our DFT code, r²SCAN+rVV10 single point with band energies (10 atoms, 60 k-points, bands at 15 k-points): 23 s on 4 vCPUs (Intel Xeon).", "Our DFT code, r²SCAN+rVV10+SOC single point with band energies (10 atoms, 36 k-points, bands at 14 k-points): 17 s on 16 vCPUs (Intel Xeon).", "Together these used 41 vCPU-minutes."]}}